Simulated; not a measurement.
{"formula": "PtSbTe4", "space_group": "P2/m", "property": "plasma frequency and Fermi velocity", "method": {"name": "r²SCAN+rVV10", "program": "The DFT code and BoltzTraP2 26.3.1", "known_error": "In our tests on 28 metals, its plasma frequencies missed the measured ones by 13% in the median and were mostly too high, most of all in the magnets Fe and FeSn, at 1.7 and 2.6 times the measured."}, "notes": ["BoltzTraP2 interpolated the bands from 876 irreducible k-points. The sums over the Fermi surface are at 300 K, without spin–orbit coupling. The plasma frequency is Drude's, unscreened. All electrons are taken to have one mean free path λ, which isn't calculated. Correlations that make electrons heavier are left out."], "structure": {"cell": {"a": 5.769, "b": 4.106, "c": 7.177, "beta": 90.77}, "sites": [["Pt", "1a", 0, 0, 0], ["Sb", "1f", 0, 0.5, 0.5], ["Te", "2m", 0.2904, 0, 0.3076], ["Te", "2n", 0.2565, 0.5, 0.8644]], "relaxed_in": "r²SCAN+rVV10", "starting_structure": "a calculated one from the Alexandria database"}, "values": {"plasma_frequency_eV": 3.7, "rms_fermi_velocity_1e5_m_per_s": 6.19, "resistivity_times_mean_free_path_1e-16_ohm_m2": 23.5, "lowest_plasma_frequency_eV": 3.24, "highest_plasma_frequency_eV": 4.03, "resistivity_times_mean_free_path_along_best_axis_1e-16_ohm_m2": 19.7, "resistivity_times_mean_free_path_along_worst_axis_1e-16_ohm_m2": 29.4}, "ground_state": {"method": "r²SCAN+rVV10", "program": "dft", "energy_above_hull_meV_per_atom": 59, "magnetic_order": "none"}, "notes_on_the_results": {"notes": ["The plasma frequency is 4.03 eV at 18° from [101], 3.79 along b and 3.24 at 6° from [10−1], with a root mean square of 3.70. On their own k-mesh, these sums have 0.39 states per eV and atom at the Fermi level.", "The resistivity times λ is 19.7 × 10⁻¹⁶ Ω m² at 20° from [101], 23.5 along b and 29.4 at 8° from [10−1], with a harmonic mean of 23.5."]}, "run_times": {"this_property": ["r²SCAN+rVV10 single point with band energies, 5 runs (6 atoms, 280 k-points): from 8 s (bands at 320 k-points) to 15 s (bands at 876 k-points) on 16 vCPUs (AMD EPYC), summing to 56 s.", "BoltzTraP2, band interpolation and Boltzmann transport, 3 runs (6 atoms, 5 bands): from 6 s (126 irreducible k-points) to 9 s (876 irreducible k-points) on 4 vCPUs (AMD EPYC), summing to 22 s.", "Together these used 16 vCPU-minutes."]}}